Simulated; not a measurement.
{"formula": "SrNiPt2Ga4", "space_group": "R-3m", "property": "orbital make-up of the electronic states", "method": {"name": "r²SCAN, with Löwdin's projections of the states", "program": "our DFT code", "known_error": "In our tests on 61 crystals, our DFT code and VASP agreed within 0.05 eV on a centre and 1 point on a share nine times in ten, but another choice of orbitals often changes a share by 10 to 60% of itself, and typically moves a centre by 0.1 eV, or by 0.3 for an early metal's d and 0.7 for a metal's p."}, "notes": ["Our DFT code projects the states on free atoms' orbitals, made orthogonal by Löwdin's method, and our own script averages over energy, so counts and shares are approximate.", "A shell's centre is the mean energy of the middle 80% of its filled states, over all its element's atoms, and its marks are the means around their 10% and 90% points. Its count includes its share of the bonds, so a formally empty shell has one too.", "Energies are from the Fermi level, and states are counted down to −12 eV, or −17 for Ga 4s and Ga 4p. A shell may have gaps between its marks, so its centre is a mean and needn't be a level. Weight in a distant band can pull a mark far out, and the centre too.", "Densities of states are of both spins, and are converged to about 5%, except beside narrow peaks and in dips. Those at the Fermi level are averaged over about 0.1 eV, so beside a steep edge they take in its tail.", "The rest of the states lies in shells that aren't named, such as most elements' outer s, or in no orbital, as between the atoms. Most metals' empty p shells aren't projected on, so their neighbours' counts and shares take in part of that weight.", "The empty d shell of Sr is projected on for the shares, and not for the counts.", "The d shell of Sr is wide enough to take in part of the neighbours' states, so its weight at the Fermi level can be too high.", "These states are calculated without spin–orbit coupling, which would split Pt 5d."], "structure": {"cell": {"a": 4.23, "c": 27.765}, "sites": [["Sr", "3a", 0, 0, 0], ["Ni", "3b", 0, 0, 0.5], ["Pt", "6c", 0, 0, 0.2293], ["Ga", "6c", 0, 0, 0.1357], ["Ga", "6c", 0, 0, 0.4082]], "relaxed_in": "r²SCAN", "starting_structure": "a calculated one from the Alexandria database"}, "values": {"filled_shells": {"Ni 3d": {"electrons_per_atom": 8.9, "centre_eV": -1.95, "lower_mark_eV": -3.7, "upper_mark_eV": -1.0}, "Pt 5d": {"electrons_per_atom": 9.0, "centre_eV": -3.97, "lower_mark_eV": -6.0, "upper_mark_eV": -1.9}, "Ga 4s": {"electrons_per_atom": 1.2, "centre_eV": -6.87, "lower_mark_eV": -10.1, "upper_mark_eV": -1.8}, "Ga 4p": {"electrons_per_atom": 2.3, "centre_eV": -3.83, "lower_mark_eV": -8.5, "upper_mark_eV": -0.7}}, "states_at_the_fermi_level_per_eV_per_atom": 0.31, "mean_states_per_eV_per_atom_in_ranges_from_the_fermi_level": {"−1.5 to 0 eV": 0.47, "−0.3 to 0 eV": 0.31, "0 to 0.3 eV": 0.34, "0 to 1.5 eV": 0.34}, "shares_at_the_fermi_level_percent": {"Ga 4p": 37, "Ni 3d": 19, "Pt 5d": 18, "Sr 4d": 11, "Ga 4s": 8, "the rest": 7}, "states_at_the_fermi_level_per_eV_per_atom_of_its_element": {"Sr 4d": 0.29, "Ni 3d": 0.47, "Pt 5d": 0.22, "Ga 4s": 0.053, "Ga 4p": 0.23}}, "ground_state": {"method": "r²SCAN", "program": "our DFT code", "energy_above_hull_meV_per_atom": 107, "magnetic_order": "none"}, "notes_on_the_results": {"notes": ["Within 1.5 eV of the Fermi level the density of states, per eV and atom and averaged over about 0.1 eV, is highest (0.80) at the lower end of that range. Within 1.5 eV of the Fermi level it is lowest (0.23) at the upper end of that range."]}, "run_times": {"this_property": ["Our DFT code, r²SCAN single point with density of states, 2 runs (8 atoms, 10×10×10 k-mesh, 18×18×18 k-mesh for the density of states): 33 to 66 s each on 16 vCPUs.", "Of these, the runs added for the analysis of the shells (methods run: r²SCAN) used 18 vCPU-minutes.", "Of these, the runs added for the analysis of the Fermi level (methods run: r²SCAN) used 8.8 vCPU-minutes.", "A calculation may also rest on runs that weren't added for it."]}}